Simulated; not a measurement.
{"formula": "Nb5VSb2", "space_group": "P-4m2", "property": "orbital make-up of the electronic states", "method": {"name": "r²SCAN, with Löwdin's projections of the states", "program": "our DFT code", "known_error": "In our tests on 61 crystals, our DFT code and VASP agreed within 0.05 eV on a centre and 1 point on a share nine times in ten, but another choice of orbitals often changes a share by 10 to 60% of itself, and typically moves a centre by 0.1 eV, or by 0.3 for an early metal's d and 0.7 for a metal's p."}, "notes": ["Our DFT code projects the states on free atoms' orbitals, made orthogonal by Löwdin's method, and our own script averages over energy, so counts and shares are approximate.", "A shell's centre is the mean energy of the middle 80% of its filled states, over all its element's atoms, and its marks are the means around their 10% and 90% points. Its count includes its share of the bonds, so a formally empty shell has one too.", "Energies are from the Fermi level, and states are counted down to −17 eV. A shell may have gaps between its marks, so its centre is a mean and needn't be a level. Weight in a distant band can pull a mark far out, and the centre too.", "Densities of states are of both spins, and are converged to about 5%, except beside narrow peaks and in dips. Those at the Fermi level are averaged over about 0.1 eV, so beside a steep edge they take in its tail.", "The rest of the states lies in shells that aren't named, such as most elements' outer s, or in no orbital, as between the atoms. Most metals' empty p shells aren't projected on, so their neighbours' counts and shares take in part of that weight.", "These states are calculated without spin–orbit coupling, which would split Sb 5p."], "structure": {"cell": {"a": 5.242, "c": 5.204}, "sites": [["Nb", "1a", 0, 0, 0], ["Nb", "4k", 0.2501, 0.5, 0.2475], ["V", "1d", 0, 0, 0.5], ["Sb", "2g", 0, 0.5, 0.7433]], "relaxed_in": "r²SCAN", "starting_structure": "a calculated one from the Open Quantum Materials Database"}, "values": {"filled_shells": {"Nb 4d": {"electrons_per_atom": 4.4, "centre_eV": -1.94, "lower_mark_eV": -4.8, "upper_mark_eV": -0.4}, "V 3d": {"electrons_per_atom": 3.9, "centre_eV": -1.22, "lower_mark_eV": -3.3, "upper_mark_eV": -0.2}, "Sb 5s": {"electrons_per_atom": 1.3, "centre_eV": -10.63, "lower_mark_eV": -11.1, "upper_mark_eV": -8.3}, "Sb 5p": {"electrons_per_atom": 3.4, "centre_eV": -4.23, "lower_mark_eV": -5.5, "upper_mark_eV": -1.8}}, "states_at_the_fermi_level_per_eV_per_atom": 0.37, "mean_states_per_eV_per_atom_in_ranges_from_the_fermi_level": {"−1.5 to 0 eV": 1.09, "−0.3 to 0 eV": 1.02, "0 to 0.3 eV": 0.28, "0 to 1.5 eV": 0.51}, "shares_at_the_fermi_level_percent": {"Nb 4d": 66, "V 3d": 27, "Sb 5p": 2, "the rest": 6}, "states_at_the_fermi_level_per_eV_per_atom_of_its_element": {"Nb 4d": 0.39, "V 3d": 0.8, "Sb 5s": 0.005, "Sb 5p": 0.026}}, "ground_state": {"method": "r²SCAN", "program": "our DFT code", "energy_above_hull_meV_per_atom": 31, "magnetic_order": "none"}, "notes_on_the_results": {"notes": ["Within 1.5 eV of the Fermi level the density of states, per eV and atom and averaged over about 0.1 eV, is highest (1.45) at −0.40 eV. It stays above half of that from −1.13 to −0.08 eV. Within 1.5 eV of the Fermi level it is lowest (0.27) at +0.15 eV."]}, "run_times": {"this_property": ["Our DFT code, r²SCAN single point with density of states (8 atoms, 7×7×7 k-mesh, 13×13×13 k-mesh for the density of states): 23 s on 16 vCPUs (AMD EPYC)."]}}